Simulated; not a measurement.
{"formula": "Cs4Mn2PdF12", "space_group": "I4_1/amd", "property": "altermagnetism and spin splitting", "method": {"name": "r²SCAN+U (U = 1.7 eV on Mn)", "program": "dft", "known_error": "Its classing of a given order agreed with a second analysis for all 137 antiferromagnets in our tests, so it is as sure as the calculated order and structure."}, "notes": ["The remaining notes are on the crystal's structure and ground state.", "In our tests on five chlorides and bromides, the gap in r²SCAN with a U was up to 1.5 eV too narrow. We have tested no fluoride, whose gap may be several eV too narrow.", "r²SCAN+U can choose the wrong magnetic order, or give one to a crystal that really has none."], "caution": "Some of these results are doubtful; see the notes after them.", "structure": {"origin_choice": 2, "cell": {"a": 8.566, "c": 19.198}, "sites": [["Cs", "16f", 0.2581, 0, 0], ["Mn", "8e", 0, 0.25, 0.1231], ["Pd", "4a", 0, 0.75, 0.125], ["F", "8e", 0, 0.25, 0.0269], ["F", "8e", 0, 0.25, 0.2193], ["F", "16h", 0, 0.016, 0.8756], ["F", "16h", 0, 0.0368, 0.6269]], "relaxed_in": "r²SCAN+U (U = 1.7 eV on Mn)", "starting_structure": "a measured one from the Crystallography Open Database"}, "values": {"is_altermagnet": false, "largest_spin_moment_within_a_sphere_μB": 3.23, "best_other_order_less_best_altermagnet_meV_per_magnetic_atom": -0.2}, "ground_state": {"method": "r²SCAN+U", "program": "dft", "energy_above_hull_meV_per_atom": 25, "magnetic_order": "antiferromagnetic"}, "notes_on_the_results": {"notes": ["In the calculated order, spins are opposed in all of the Mn–Mn pairs at 6.06 Å and in all at 6.38 Å. The real crystal's pattern can be another.", "It isn't an altermagnet, since an inversion takes one spin's atoms to the other's, which makes the two spins' bands the same at every k-point. Of the orders that were searched, the best altermagnet lies within 0.5 meV per Mn of it, which is too close to rank. That compares the best order of each sort on the structure and k-points of the search's rougher runs, and so leaves out what each gains by relaxing. The two oppose about the same shares of the near pairs of spins, so a list of orders by those shares may show them as one."]}}